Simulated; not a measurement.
{"fragment": "RuF4", "formula": "RuF4", "covered_by": "CH3*, 6 in the cell, or 5.6 a nm²", "face": "RuAl(100)", "about": "Part of a network of reactions for the thermal atomic layer deposition of RuAl on itself. The slab was cut from the crystal at rev-vdW-DF2's lattice (a = 2.993 Å), and is 8.8 Å thick, with its lowest 57% of atoms held and Al outermost. In rev-vdW-DF2 it had the lowest surface energy of 8 endings of 5 low-index faces that aren't polar, each in its smallest cell, at chemical potentials midway between those of the film's equilibria with its two neighbouring solids. In rev-vdW-DF2's tests of this slab with Cl, CO and an adatom, a finer k-mesh than the energies' moved an energy of adsorption by up to 0.02 eV (0.9%), a wider cell (where the site was the same) by 0.02 eV (0.9%), and more held layers by 0.02 eV (1.2%), where the percentages are of those energies' mean size.", "method": "Plane-wave PAW DFT in our DFT code. rev-vdW-DF2 made the structures and vibrations, from starts that learned potentials proposed, and r²SCAN+rVV10, optB88-vdW and RPBE are single points on those structures. optB88-vdW is close kin to rev-vdW-DF2, so their agreement shows little. RPBE has no dispersion, so it binds large fragments too weakly, to the slab and to each other. A star marks what is adsorbed. Energies are electronic, with no zero-point energy unless they say so. PET-MAD ran with D3 dispersion. The slab is Al48Ru36, with its lowest 48 atoms held, in a cell of 1.07 nm² by 25 Å, with a dipole correction. Its k-mesh is 2×2 shifted for structures and 3×3 for energies, which are extrapolated from a Gaussian smearing of 0.2 eV. Each energy had a search for lower electronic states. rev-vdW-DF2's also tested for a magnet, and the other methods have spin only where it found one. In a bond or a structure the slab's atoms are marked (s) and the layer's (l), and z is from the slab's highest atom under the layer alone. Atoms count as bonded within 1.22 times the sum of their covalent radii plus 0.1 Å, and hollows of different stacking aren't told apart. Wavenumbers are with the slab held still, so by the reduced mass the stretch of a bond to one of its atoms is too low, by up to about half where that atom is much the lighter. The layer is held still too, so the stretch of a heavy atom's bond to one of its light atoms can be several times too low. The layer's copies are spectators, and whatever the equation names is added to them. Every structure has that same count, which stay whole on the slab but are arranged anew, and its energy is taken against the layer alone, as its own search arranged it, which needn't be the lowest way. What is added can squeeze the spectators into the rest of a small cell, which can cost more than on a wide face at this coverage. Only a metal atom that is added, bare or in a complex, may bond to spectators, and not if one of its ligands is their like. Any other bond to one counts as another species, and so as another step. Whether such a layer would form, or last at a process's temperature, isn't tested here.", "the_layer_alone_in_rev-vdW-DF2": {"copies_by_their_bonds": {"C to 1 Al": 6}}, "known_errors": ["Against 9 binding energies of H, O and small molecules on Ru, Rh and Ir, derived from measurements, the mean absolute error was 0.33 eV (29% of the mean size) in rev-vdW-DF2, 0.49 (43%) in r²SCAN+rVV10, 0.33 (29%) in optB88-vdW and 0.29 (25%) in RPBE. In rev-vdW-DF2, all of them were too strong. RPBE's error is mostly that of NH₃ and two alkanes, which it binds too weakly or not at all. In rev-vdW-DF2, 7 differences between them of over 0.2 eV (0.61 on average) were 25% off, and 100% had the right sign. So rev-vdW-DF2 missed our pass mark (0.2 eV and 25%, with differences under 50% off and 85% right in sign). Trends between faces are barely tested. No measured case had a halogen, a precursor or a large ligand, or was on Mo or a compound.", "In all 26 whole reactions that were checked against tabulated enthalpies (of metal halides, carbonyls and RuO₄), all four methods put the way from the gaseous precursor to the film too far uphill, by a mean 1.6 to 1.9 eV a molecule (47% to 57% of the mean size). Their spread doesn't show this error, and how it's shared among the steps is unknown.", "That check is of clean faces. Among spectators only two values were checked, water's binding among O on Ru and CO's barrier to burning among O on Rh (with 0.44 of a layer, against the measured 0.5), and the mean absolute error was 0.18 eV (20% of the mean size) in rev-vdW-DF2, 0.33 (37%) in r²SCAN+rVV10, 0.18 (21%) in optB88-vdW and 0.27 (30%) in RPBE. These are too few for a pass.", "A lower arrangement may exist. A fragment that is no step's reactant has seldom had such a start.", "Of 161 random states and tops on covered faces, a search twice as long from another seed found one lower by over 0.1 eV for 29 (18%), by 1.12 eV at most, and only a higher one for 25. It found one for 1 of the 2 that had none.", "In 14 random cases with no spin in the narrower cells, VASP's r²SCAN+rVV10 gave the saddles' heights over their two ends within 0.008 eV of this program's on average (1.0% of their mean size), and 0.04 eV at worst."], "search": "The learned potential PET-MAD relaxed 56 starts, and then 32 changes to the lowest. Some were set aside, as it broke up (3 starts). Another learned potential relaxed the lowest again. DFT relaxed 3 of the proposed structures.", "reaction": "RuF4(g) → RuF4*", "its_energy_eV": {"covered": {"rev-vdW-DF2": -6.99, "r²SCAN+rVV10": -7.23, "optB88-vdW": -7.22, "RPBE": -5.02, "range": "2.21 eV, 33% of their mean size (0.24 eV without RPBE)", "signs": "agree"}, "clean": {"rev-vdW-DF2": -8.38, "r²SCAN+rVV10": -8.49, "optB88-vdW": -8.62, "RPBE": -7.14}}, "rise_from_the_clean_face_eV": {"rev-vdW-DF2": 1.4, "r²SCAN+rVV10": 1.26, "optB88-vdW": 1.4, "RPBE": 2.12, "range": "0.86 eV, 56% of their mean size (0.14 eV without RPBE)", "signs": "agree"}, "in_rev-vdW-DF2": {"bonded": "Ru to 4 Al and 1 Ru; F to 1 Al (×4)", "bonded_on_the_clean_face": "Ru to 4 Al and 1 Ru; F to 1 Al (×4)", "bonds_to_the_slab_Å": {"Ru1–Al(s)": [2.64, 2.74, 2.74, 2.81], "Ru1–Ru(s)": [2.99], "F2–Al(s)": [1.78], "F3–Al(s)": [1.78], "F4–Al(s)": [1.78], "F5–Al(s)": [1.78]}, "own_bonds_Å": {"Ru1–F2": 2.06, "Ru1–F3": 2.09, "Ru1–F4": 2.09, "Ru1–F5": 2.09}, "bader_charge_e": -2.72, "bader_charges_e": {"Ru1": 0.52, "F2": -0.8, "F3": -0.81, "F4": -0.81, "F5": -0.81}, "work_function_eV": {"the_layer_alone": 4.9, "with_it": 5.33}, "to_the_nearest_spectators_Å": ["F2–H(l) 2.34", "F5–H(l) 2.38", "F4–H(l) 2.45"], "structure_Å": "Ru1 0.00 0.00 1.46; F2 2.00 0.51 1.58; F3 0.58 -2.01 1.57; F4 -2.02 -0.52 1.55; F5 -0.49 2.03 1.58; Ru(s) -0.03 0.13 -1.52; Al(s) -2.15 -0.30 -0.21; Al(s) 0.44 -2.00 -0.21; Al(s) 2.09 0.59 -0.20; Al(s) -0.45 2.23 -0.19; H(l) 3.76 1.86 2.32; H(l) -1.88 3.78 2.37; H(l) -1.67 -2.90 2.07"}, "run_times": ["a search for a fragment's layers with the learned potential PET-MAD (140 atoms): 3,608 s on 16 vCPUs (AMD EPYC).", "anneals by molecular dynamics, and relaxations with a learned potential, and not DFT (108 atoms): 121 s on one shared H100.", "relaxations with a learned potential, and not DFT, 2 runs (108 to 113 atoms): 1 s each on one shared H100.", "rev-vdW-DF2 relaxation of a slab in our DFT code, 8 runs (108 to 113 atoms): 53 to 422 s each on 16 vCPUs (AMD EPYC, Intel Xeon).", "rev-vdW-DF2 single point on a slab in our DFT code, with a search for lower electronic states, 3 runs (108 to 113 atoms): 84 to 266 s each on 16 vCPUs (AMD EPYC, Intel Xeon).", "a search for a fragment's poses with the learned potential PET-MAD (89 atoms): 409 s on 16 vCPUs (AMD EPYC).", "a search for a fragment's poses among spectators with the learned potential PET-MAD (113 atoms): 605 s on 16 vCPUs (Intel Xeon).", "r²SCAN+rVV10 single point on a slab in our DFT code, with a search for lower electronic states, 2 runs (108 to 113 atoms): 148 to 163 s each on 16 vCPUs (AMD EPYC).", "optB88-vdW single point on a slab in our DFT code, with a search for lower electronic states, 2 runs (108 to 113 atoms): 47 to 77 s each on 16 vCPUs (AMD EPYC, Intel Xeon).", "RPBE single point on a slab in our DFT code, with a search for lower electronic states, 2 runs (108 to 113 atoms): 37 to 48 s each on 16 vCPUs (AMD EPYC).", "rev-vdW-DF2 force constants of an adsorbate by finite differences in our DFT code (113 atoms): 382 s on 16 vCPUs (AMD EPYC)."]}